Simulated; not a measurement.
{"property": "core-level binding energies and their shifts (XPS)", "surface": "bare monoclinic HfO₂(-111)", "species": "PH3 (phosphine), adsorbed whole. Its P is bonded to 1 Hf of the surface.", "structure_from": "r²SCAN+rVV10 in our DFT code relaxed it, after a search with a learned potential. It's the lowest structure found in which the adsorbate stays whole, and its reactions, which may lead lower, weren't searched for. In that functional it lies at -0.77 eV from the clean slab and the free adsorbate.", "series": ["Core levels after adsorption of the hydrides of Si, P, S and Cl on bare monoclinic HfO₂(-111), changing the element", "Core levels after adsorption of the hydrides of group 15 on bare monoclinic HfO₂(-111), changing the element", "Core levels after adsorption of the compounds MH3 on bare monoclinic HfO₂(-111), changing the central atom M", "Core levels after adsorption of PH3 on bare oxides, changing the oxide", "Core levels after adsorption of PH3 on bare HfO₂, changing its form and face", "Core levels after adsorption of PH3 on monoclinic HfO₂(-111), changing how the surface is ended"], "slab": "The slab was cut from the bulk crystal, with 3 trilayers, of which the lowest is held. Its back is bare and relaxed. Here its cell has 72 O, 36 Hf, P and 3 H in all, on 1.31 nm², which makes 0.76 of the added species per nm².", "definition": "A binding energy is the energy that takes one electron out of that atom's core shell, with the other electrons relaxed and the nuclei held, as in the main line of an X-ray photoelectron spectrum (XPS). It counts from the clean face's vacuum level, with the substrate's own lines held where they are on the clean face, as spectra are aligned in practice. A measured spectrum counts from the sample's Fermi level, and so lies several eV lower, so it's the distances between the lines here, the substrate's included, that compare with one. A shift is this line less the other, so that a positive one is a higher binding energy. Its initial-state part is the change in the depth of the shell's Kohn–Sham level without a hole, and its final-state part is the rest, which is negative where the hole is better screened. Satellites, multiplets and vibrations are left out.", "method": "Plane-wave PAW DFT in VASP 6.6.1, in r²SCAN, HSE06 and PBEsol, all on that one structure, with a cutoff of 450 eV, real-space projectors, Gaussian smearing of 0.05 eV, the Γ point, and the Coulomb kernel cut off across the vacuum. The PAW files are O, Hf_sv_GW, P_GW and H. Each energy is the difference of two self-consistent total energies, with and without the hole (ΔSCF). The hole is spherical and has no spin, and the rest of the core is frozen. The runs have no spin. The electron leaves the slab. Our own classical correction turns the thin slab, with a hole in every cell, into a thick solid with one hole. It treats the hole as a charge in a layered dielectric (after Komsa and Pasquarello, Phys. Rev. Lett. 110, 095505, 2013), whose permittivity is the slab's own answer to a field in r²SCAN. With a hole the bands' fillings are held, with few or no empty bands, so VASP's warnings of too few bands and of their order are expected. The energy is minimised until a step gains under 3 meV, or for at most 16 steps (twice, if those still gain over 30), in PBEsol from the ground state's orbitals, and then in each other functional from the last one's. That aims at the state which grows out of the ground state, though where the hole pulls an empty level down, electrons can drift into it. Charges are Bader's, from critic2, and count the hole's own. They're only a rough guide to a shift, since a hole makes its atom's basin swell, and the border between two atoms of one element moves easily. So a species' gain of Bader electrons overstates what the hole draws from the slab, most of all where its atom is bonded to the surface. A bond here is a distance within about 0.4 Å of the sum of two covalent radii.", "scale": "The calculation gives only differences, so each functional is made to match one measured line of each element, which no shift depends on: P 2p3/2 at 137.04 eV in PH3 gas (our estimate from the 136.87 eV of Perry et al., 1974, on a later calibration); Hf 4f7/2 at 14.2 eV from the Fermi level in hafnium (as given by the X-Ray Data Booklet), with HSE06 made to match r²SCAN on HfCl4 gas instead; O 1s at 539.9 eV in H2O gas (as given by Ozaki et al., 2016). ", "known_errors": "Our lab check was on OH, water and small molecules on oxides, half of them on TiO₂. r²SCAN missed 14 measured shifts between two lines of one element in one sample by 0.30 eV on average, or 11% of their mean size (HSE06 by 0.31 eV and PBEsol by 0.29 eV), and by 1.1 at most, and had the right sign in 14 of the 14 of 0.2 eV or more. It missed 4 distances between lines of unlike elements by 0.34 eV on average, or 0.16% (HSE06 by 0.26 eV and PBEsol by 0.53 eV), and by 0.5 at most. That met our own marks. It had no case like this one, with such a species on this sort of substrate, so these values' errors may be larger. A transition metal's own line in a compound is less sure: r²SCAN missed 6 measured shifts of Ti, Cr, Fe and Co between gases by 0.45 eV on average, or 18% (HSE06 by 0.30 eV). The scale of Hf is set in a metallic crystal, and carries over to other materials less well. On such scales r²SCAN's binding energies of gases were off from measurements by -0.1 to +0.1 eV for Sn, -1.2 to -0.3 eV for Ti, -1.1 to -0.3 eV for Cr, +0.3 to +0.4 eV for Fe and +0.2 to +0.9 eV for Co (at most 0.3%), and no other element was tested. A distance between such a line and another element's has that error too, and shifts between like compounds should be surer. On the molecules by which we chose the PAW files, r²SCAN's shifts differed on average from those of all-electron PySCF, whose whole core relaxes, by 0.25 eV for P (7%; 6 molecules; 0.10 eV in the final-state part alone), 0.04 eV for Hf (2%; 3 molecules; 0.25 eV in the final-state part alone) and 0.03 eV for O (2%; 8 molecules; 0.05 eV in the final-state part alone). In tests on a few insulators and semiconductors, a line moved by 0.03 eV on average and 0.16 at most with the holes twice as far apart, at the same coverage (21 holes, in PBEsol); by 0.03 eV on average and 0.10 at most with a thicker slab (9 holes, in PBEsol); by 0.01 eV on average and 0.08 at most with a finer k-mesh (15 holes, in PBEsol); by 0.03 eV on average and 0.13 at most with a cutoff of 600 eV and exact projectors (9 holes, in r²SCAN). Between our thin slabs of one compound, the distance of the substrate's own lines from each other varies by up to about 0.4 eV (0.7 in SrTiO₃). No shift of a surface species from a free molecule was checked against measurements, and such a one also has the error of the face's vacuum level. The lines are for this coverage, and include the field of the species in the other cells. In three PBEsol tests outside metals, a quarter of the coverage moved a line by 0.14 to 0.37 eV, or 14 to 27% of the species' change to the vacuum level. A line also depends on its structure: bonds 0.02 Å shorter moved one molecule's Hf 4f by 0.22 eV.", "substrate": {"about": "Its own lines are of a hole on one atom near the clean slab's middle, which is only 4 Å under its outermost atoms, moved by their initial-state shifts to the mean of that element's atoms there.", "binding_energy_eV": {"Hf 4f7/2": {"r²SCAN": 21.57, "HSE06": 21.54, "PBEsol": 21.24}, "O 1s": {"r²SCAN": 535.48, "HSE06": 535.48, "PBEsol": 535.65}}, "standard_deviation_of_those_atoms'_levels_in_r²SCAN_eV": {"Hf": 0.1, "O": 0.33}, "electronic_permittivity_in_the_slab's_middle_in_r²SCAN": 4.5, "change_of_the_vacuum_level_from_the_clean_face's_in_r²SCAN_eV": -0.5}, "lines": [{"line": "P 2p3/2", "atom": "P1", "which_is": "P in PH3, bonded to 3 H, and to Hf of the surface", "atoms_like_it_with_itself": 1, "bond_lengths_ang": {"H": [1.41, 1.41, 1.41], "surface Hf": [2.83]}, "height_over_the_clean_face's_outermost_heavy_atom_ang": 1.7, "binding_energy_eV": {"r²SCAN": 136.66, "HSE06": 136.72, "PBEsol": 136.58}, "shifts": [{"from": "free PH3's P bonded to 3 H", "eV": {"r²SCAN": -0.38, "HSE06": -0.32, "PBEsol": -0.46}, "initial-state_part_in_r²SCAN_eV": 1.17, "final-state_part_in_r²SCAN_eV": -1.55}], "in_r²SCAN": {"bader_charge_without_and_with_the_hole_e": [1.44, 0.31], "species'_gain_of_bader_electrons_with_the_hole": 0.2, "correction_for_the_hole's_images_already_included_eV": 2.65}}, {"line": "Hf 4f7/2", "atom": "Hf2", "which_is": "surface Hf bonded to 6 O, and to P of the species", "atoms_like_it_with_itself": 1, "bond_lengths_ang": {"O": [2.07, 2.08, 2.11, 2.14, 2.23, 2.29], "species P": [2.83]}, "height_over_the_clean_face's_outermost_heavy_atom_ang": -1.1, "binding_energy_eV": {"r²SCAN": 21.77, "HSE06": 21.75, "PBEsol": 21.43}, "shifts": [{"from": "the substrate's own line", "eV": {"r²SCAN": 0.2, "HSE06": 0.22, "PBEsol": 0.19}, "initial-state_part_in_r²SCAN_eV": 0.17, "final-state_part_in_r²SCAN_eV": 0.03}], "in_r²SCAN": {"bader_charge_without_and_with_the_hole_e": [2.61, 2.71], "correction_for_the_hole's_images_already_included_eV": 2.23}}], "agreement_of_the_functionals": {"shifts_whose_sign_they_agree_on": 2, "shifts_whose_sign_they_disagree_on": 0, "their_mean_span": "0.08 eV, or 28% of the shifts' mean size"}, "clean_face's_top_atoms'_binding_energies_in_r²SCAN_eV": ["Hf bonded to 6 O, 1.4 Å deep: 21.67", "Hf bonded to 7 O, 1.4 Å deep: 21.33"], "structure": {"about": "In Å, with z along the outward normal. The atoms with lines are numbered, and the rest of the species and the slab's nearest atoms follow.", "cell_ang": [[11.87, 0.0, 0.0], [-4.945, 11.033, 0.0], [0.0, 0.0, 22.0]], "atoms": ["P1 0.00 0.00 0.00", "Hf2 -0.46 -0.41 -2.76", "H 0.83 1.11 0.26", "H -1.11 0.36 0.80", "H 0.58 -0.93 0.90", "O -0.40 -0.74 -4.80", "O -1.67 -1.98 -2.12", "O 1.57 0.17 -2.85", "O 0.78 -2.15 -2.63", "O -2.48 0.07 -3.59", "O -1.08 1.73 -2.20", "O 1.66 2.65 -1.68", "Hf -3.51 -1.84 -3.11", "Hf 2.69 -1.61 -3.14", "Hf -2.14 0.13 -5.69", "Hf -0.51 -3.83 -2.59", "Hf -2.92 2.08 -3.12"]}, "run_times": ["the ground state of a slab in VASP, in PBEsol and then r²SCAN and then HSE06, with its answer to a field (112 atoms): 2,514 s on 16 vCPUs (Intel Xeon).", "a core hole of a slab in VASP, in PBEsol and then r²SCAN and then HSE06, 2 runs (112 atoms): 1,531 to 2,248 s each on 16 vCPUs (Intel Xeon)."]}